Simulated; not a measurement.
{"formula": "Mg2MnVN4", "space_group": "Pmn2_1", "property": "magnetic ground state among collinear orders", "method": {"name": "r²SCAN", "program": "dft", "known_error": "On metals of V to Ni other than oxides and halides in our tests, it told rightly whether a magnet has a net moment or is an antiferromagnet in 82 of 96, made strong magnets' net moments 14% too large on average, and gave moments to 13 of 22 that have no magnetic order. Its competing phases and elements may have used any of our builds. Put on one zero, their energies agreed within 0.13 meV per atom in nine of ten, but about one magnetic run in fifty ended in another state."}, "notes": ["The moments are spins alone, and a site's is that within a sphere whose radius is about 0.4 of its atom's shortest bond.", "A label such as N1 counts that element's sites, in the structure's order.", "Plain r²SCAN's moments in the antiferromagnetic metals that we tested were about right where the measured ones are large, but 1 to 2 μB too high where those are about 2 μB or less. Plain r²SCAN also gives moments, small or large, to many metals that have no magnetic order."], "caution": "Some of these results are doubtful; see the notes after them.", "structure": {"cell": {"a": 6.622, "b": 5.721, "c": 4.964}, "sites": [["Mg", "4b", 0.2498, 0.1718, 0], ["Mn", "2a", 0, 0.6681, 0.006], ["V", "2a", 0, 0.3384, 0.5152], ["N", "2a", 0, 0.3523, 0.8737], ["N", "2a", 0, 0.6398, 0.3911], ["N", "4b", 0.2353, 0.1875, 0.427]], "relaxed_in": "r²SCAN", "starting_structure": "a calculated one from the Alexandria database"}, "values": {"magnetic_order": "antiferromagnetic", "kind_of_order_is_decided_in_this_method": false, "net_moment_μB_per_formula_unit": 0.0, "site_moments_μB": {"Mn": [3.04, -3.04], "N1": [0.04, -0.04], "N2": [0.06, -0.06], "N3": [0.04, -0.04]}, "list_of_orders": [{"order": "the ground state's order (spins opposed in all of the Mn–Mn pairs at 4.57 Å, none at 5.62 Å and all at 5.74 Å)", "energy_meV_per_magnetic_atom": -2.9}, {"order": "spins opposed in all of the Mn–Mn pairs at 4.57 Å, all at 5.62 Å and none at 5.74 Å", "energy_meV_per_magnetic_atom": -2.5}, {"order": "spins opposed in none of the Mn–Mn pairs at 4.57 Å, all at 5.62 Å and all at 5.74 Å", "energy_meV_per_magnetic_atom": -1.7}, {"order": "parallel spins", "energy_meV_per_magnetic_atom": 0}]}, "ground_state": {"method": "r²SCAN", "program": "dft", "energy_above_hull_meV_per_atom": 93}, "notes_on_the_results": {"notes": ["By their coarse meshes of k-points, the list's energies can be several meV off.", "The magnetic order is undecided, since the lowest states are too close to rank with confidence. One of them has a net moment of 4.0 μB per formula unit, and the values are for another. Spins are opposed in all of the Mn–Mn pairs at 4.56 Å and in none at 4.96 Å. The spins form (010) layers 1.9 to 3.8 Å apart, two up and two down.", "This is the lowest state found from 19 collinear starts. The list's distances and energies, per Mn, are from rougher runs with fewer k-points, on the structure relaxed from parallel spins. With the two compared states relaxed and with the full k-points, this state lies 1.6 meV per Mn below parallel spins. The list leaves out further states, from +47 up.", "Without a U, r²SCAN may turn an insulating nitride with moments into a metal: in our tests HSE06 opened a gap of over 0.3 eV in 12 of 40 such metals."]}}